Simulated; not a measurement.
{"formula": "V6AuSb", "space_group": "Pm-3", "property": "electric field gradients and quadrupole couplings", "method": {"name": "r²SCAN", "program": "dft", "known_error": "In our tests on 74 crystals, none a known magnet or with a U, 83 quadrupole couplings lay typically 10% from the measured ones, but small ones can be far off, and in four salts with nearly degenerate d orbitals Fe's Mössbauer splittings were mostly 1.6 to 3 times too large."}, "notes": ["The gradients are for atoms at rest. Vzz is the tensor's principal value of largest size. A coupling is the size of eQVzz/h, for the isotope's tabulated quadrupole moment Q (Stone, IAEA, INDC(NDS)-0833, 2021).", "Spin–orbit coupling is left out, which can move the gradients at and beside Au and Sb. In our tests it moved some heavy elements' by next to nothing, and Bi's in Bi₂Se₃ by over half.", "The gradients are those of the magnetic state, whose order, uneven filling of the orbitals or slight distortion can give a site a gradient or an asymmetry that the structure's symmetry forbids. Where it makes a site's atoms differ, the largest is given. An NQR line leaves out the hyperfine field of that order, which would split it.", "The remaining notes are on the crystal's structure and ground state.", "r²SCAN can give a metal moments that are too large, or that the real one lacks, and can choose the wrong order."], "caution": "Some of these results are doubtful; see the notes after them.", "structure": {"cell": {"a": 4.949}, "sites": [["V", "6f", 0.247, 0, 0.5], ["Au", "1a", 0, 0, 0], ["Sb", "1b", 0.5, 0.5, 0.5]], "relaxed_in": "r²SCAN", "starting_structure": "a calculated one from the Open Quantum Materials Database"}, "values": {"sites": {"V": {"Vzz_1e21_V_per_m2": 2.65, "asymmetry": 0.49, "Vzz_axis": "at 87° to its shortest bond (to V)", "isotope": "51V", "quadrupole_coupling_size_MHz": 3.33, "highest_NQR_line_MHz": 0.696}, "Au": {"Vzz_1e21_V_per_m2": null}, "Sb": {"Vzz_1e21_V_per_m2": 2.3, "asymmetry": 0.0, "isotope": "121Sb", "quadrupole_coupling_size_MHz": 30.2, "highest_NQR_line_MHz": 9.06}}}, "ground_state": {"method": "r²SCAN", "program": "dft", "energy_above_hull_meV_per_atom": 22, "magnetic_order": "antiferromagnetic"}, "notes_on_the_results": {"notes": ["In 10²¹ V/m², Vzz comes out as +4.09 (asymmetry 0.00) at Au. That isn't given as a value, since this run lacks the harder PAW data that we use for that element.", "By Löwdin's projections, V's d orbitals hold 4.02 electrons, and dxy + dx²−y² − (dxz + dyz)/2 − dz² is +0.12, with z along the axis of Vzz. These counts move charge from anions to cations, so they compare only between sites with like neighbours, and to about 0.03 electron. A positive imbalance makes Vzz more positive, but uneven p orbitals, which aren't counted, often outweigh it.", "At Sb, a coarser mesh of k-points may change the gradient by up to a quarter, or by 0.04 × 10²¹ V/m² where it is small.", "The remaining notes are on the crystal's structure and ground state.", "In its magnetic order, a distortion strains the crystal by up to 1.0% and shifts atoms by up to 0.04 Å, which is averaged out in the structure that is given."]}, "run_times": {"this_property": ["r²SCAN single point with electric field gradients, 2 runs (8 atoms, spin-polarised): 1.8 min (1,458 k-points) and 3.8 min (3,456 k-points) on 16 vCPUs (AMD EPYC).", "r²SCAN single point (8 atoms, 686 k-points, spin-polarised): 60 s on 16 vCPUs (AMD EPYC).", "Together these used 1.7 vCPU-hours."]}}